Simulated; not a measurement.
{"material": "amorphous Ge₃₁Sb₂₃Se₂₅Te₂₁", "nominal_atomic_percent": {"Ge": 31.0, "Sb": 23.0, "Se": 25.0, "Te": 21.0}, "how_its_cells_were_made": "A learned potential (a NEP) cooled 6 melts of about 100 atoms (starting temperature 1200 K) at 0.7 K/ps, under 0.3 GPa, and another, PET-MAD, annealed them. VASP, in r²SCAN+rVV10 without spin, then relaxed each glass's atoms and volume at 0 K. The melts were cooled under a load, which was chosen to bring six trial glasses near their measured densities. So fast a quench leaves more disorder than a real glass has, and the composition may really crystallise or unmix.", "cell": "Number 1 of 6. One cell's values scatter about the glass's.", "atoms_in_the_cell": {"Ge": 30, "Sb": 22, "Se": 24, "Te": 20}, "structure": {"method": "A learned potential's quench, last relaxed in r²SCAN+rVV10 by our DFT code.", "cubic_cell_side_angstrom": 14.174, "positions_angstrom": {"Ge": [[5.01, 4.28, 14.02], [2.16, 6.53, 1.4], [10.41, 13.2, 2.44], [9.65, 4.35, 3.66], [0.62, 5.32, 9.94], [1.72, 11.97, 11.04], [4.71, 3.28, 9.13], [10.07, 6.43, 0.81], [5.71, 2.29, 4.65], [3.6, 13.4, 3.29], [7.69, 12.05, 4.31], [7.21, 4.85, 3.21], [7.3, 5.62, 11.34], [13.98, 7.18, 2.29], [5.18, 9.43, 3.02], [13.53, 3.1, 4.96], [0.98, 4.44, 7.58], [3.52, 13.66, 13.55], [7.82, 9.43, 10.85], [5.66, 12.67, 12.49], [8.49, 3.51, 12.01], [13.04, 3.95, 2.1], [9.44, 12.39, 0.2], [10.7, 11.87, 6.04], [2.08, 8.39, 12.17], [6.54, 1.55, 0.95], [4.97, 3.65, 2.42], [8.5, 8.16, 4.55], [4.91, 7.76, 9.54], [2.36, 1.24, 6.5]], "Sb": [[7.9, 10.29, 0.82], [0.92, 13.56, 3.57], [12.07, 6.68, 6.36], [11.75, 10.1, 7.82], [11.92, 0.86, 0.08], [3.12, 11.05, 6.25], [2.67, 0.02, 9.75], [6.04, 9.97, 12.8], [11.59, 3.58, 9.68], [7.81, 14.09, 13.26], [11.4, 11.57, 12.66], [10.61, 0.84, 9.33], [13.57, 8.87, 12.03], [8.05, 1.21, 10.64], [3.49, 8.59, 0.31], [3.48, 10.04, 10.6], [2.62, 1.58, 12.18], [9.46, 1.04, 6.5], [1.87, 9.27, 8.24], [8.41, 4.59, 7.54], [1.86, 10.52, 1.78], [2.92, 5.98, 11.23]], "Se": [[12.56, 12.77, 1.27], [8.5, 12.6, 6.77], [8.97, 7.29, 11.13], [1.55, 12.28, 13.46], [10.79, 2.96, 2.14], [5.01, 11.85, 2.21], [1.57, 1.92, 4.19], [3.56, 7.4, 7.53], [14.04, 2.1, 0.79], [6.12, 5.43, 9.21], [13.88, 10.96, 10.26], [6.67, 9.31, 8.77], [10.37, 3.71, 5.92], [3.42, 0.78, 1.42], [5.65, 6.39, 12.88], [10.79, 3.97, 12.15], [13.77, 9.45, 1.3], [13.9, 2.4, 7.42], [3.32, 5.28, 3.14], [0.4, 5.36, 5.43], [7.77, 3.63, 0.12], [13.91, 3.26, 10.84], [5.1, 2.42, 12.39], [4.58, 0.14, 5.35]], "Te": [[7.36, 7.21, 2.06], [11.91, 14.14, 5.5], [5.25, 13.11, 9.87], [10.29, 8.98, 0.16], [10.95, 6.64, 3.57], [9.73, 8.22, 7.34], [12.88, 7.09, 9.84], [9.55, 11.38, 10.37], [6.74, 2.2, 7.47], [6.85, 6.01, 5.62], [12.84, 6.06, 0.11], [0.72, 12.56, 6.22], [12.61, 14.05, 11.73], [7.85, 1.2, 3.46], [2.65, 9.07, 4.21], [3.45, 3.89, 6.77], [6.38, 9.93, 5.38], [10.22, 10.72, 3.7], [2.19, 4.66, 13.66], [13.45, 9.02, 5.77]]}}, "density": {"method": "The volume that VASP's r²SCAN+rVV10 gave after the learned potential's quench.", "known_error": "It was about 4% under the measured density in 32 chalcogenide glasses and films.", "g_per_cm3": 5.43}, "thermal_conductivity": {"method": "Calculated by the harmonic theory of Allen and Feldman, in r²SCAN+rVV10 without spin, by our plane-wave PAW DFT code. That relaxed the cell's atoms again at its volume, to 0.003 eV/Å, and found its force constants by perturbation theory, at 300 eV and Γ. They were interpolated to 4×4×4 wavevectors. The long-ranged forces of the Born charges are left out in this cell, where the filled and empty levels at that k-point, which may be a defect's, lie within 0.5 eV, and the levels there are smeared by 0.05 eV. A mode's diffusivity sums its couplings to the others by the heat flux, and we gave that sum's delta function a Gaussian's standard deviation of 0.36 meV, which is four spacings of the lower half of the modes. The modes have Bose–Einstein statistics, and the structure is frozen at every temperature. Anharmonicity, the long free paths of sound waves, any electrons' heat and a film's interfaces are left out.", "known_error": "It usually reads low, and it failed its check on changes. For about 35 chalcogenide glasses and films at room temperature, it gave a median of about 0.75 of the measured value, and 0.6 to 1.15 for eight in ten. Most bulk selenides read about 0.7, as did Ge₂Sb₂Te₅, the best-measured film, while one laboratory's films and two Te-rich glasses mostly read high. It followed the changes among bulk Ge–Ga–Se glasses, but among like tellurides it did worse than assuming none. Other temperatures are unchecked, and many such glasses soften or crystallise below 600 K.", "at_300_k_w_per_m_k": 0.164, "along_x_y_and_z_at_300_k_w_per_m_k": [0.164, 0.171, 0.156], "by_temperature_w_per_m_k": {"100 K": 0.152, "150 K": 0.159, "200 K": 0.161, "250 K": 0.163, "300 K": 0.164, "400 K": 0.164, "500 K": 0.165, "600 K": 0.165}}, "run_times": ["r²SCAN+rVV10 relaxation, perturbation theory and Allen–Feldman sums in our DFT code (96 atoms): 704 s on 16 vCPUs (AMD EPYC)."]}